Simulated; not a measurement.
{"formula": "Sr3Ag3In8", "space_group": "Immm", "property": "relaxed structure and formation energy", "method": {"name": "r²SCAN", "program": "dft", "known_error": "On alloys and other crystals with few anions or none in our tests, it missed measured formation enthalpies by 0.05 eV per atom and volumes by 1.5% on average. Its competing phases and elements may have used any of our builds. Put on one zero, their energies agreed within 0.13 meV per atom in nine of ten, but about one magnetic run in fifty ended in another state."}, "notes": ["A learned potential took the relaxation's first steps, and DFT finished it. No distortion of lower symmetry was looked for, except any that an order of spins or orbitals brings, so the crystal may be unstable against one.", "The hull is built from a list of measured and predicted phases of these elements, in the same method. Most of those were relaxed by a learned potential and then loosely by DFT, which in a few left the potential's cell as it was.", "In our tests the cohesive energies of 22 transition metals missed by 0.4 eV per atom on average, and a compound carries its elements' errors in proportion.", "The states at the Fermi level are averaged over about 0.1 eV.", "A label such as Sr1 counts that element's sites, in the structure's order.", "The formation energy is relative to fcc Sr (ferromagnetic in r²SCAN, unlike the real metal; the moments lower that metal by about 8 meV per Sr atom), fcc Ag and tetragonal In.", "Our list of phases has no other structure of this formula, so none was compared."], "structure": {"cell": {"a": 4.799, "b": 10.915, "c": 13.82}, "sites": [["Sr", "2a", 0, 0, 0], ["Sr", "4i", 0, 0, 0.3038], ["Ag", "2d", 0.5, 0, 0.5], ["Ag", "4h", 0, 0.1846, 0.5], ["In", "8l", 0, 0.2883, 0.1297], ["In", "8l", 0, 0.3642, 0.3427]], "relaxed_in": "r²SCAN", "before_relaxation": {"source": "a calculated one from the Alexandria database", "space_group": "Immm", "cell": {"a": 4.886, "b": 10.88, "c": 13.931}, "sites": [["Sr", "2a", 0, 0, 0], ["Sr", "4i", 0, 0, 0.2982], ["Ag", "2d", 0.5, 0, 0.5], ["Ag", "4h", 0, 0.1718, 0.5], ["In", "8l", 0, 0.2893, 0.1311], ["In", "8l", 0, 0.362, 0.3471]]}}, "values": {"formation_energy_eV_per_atom": -0.419, "energy_above_hull_meV_per_atom": 12, "cohesive_energy_eV_per_atom": 2.79, "band_gap_eV": 0.0, "states_at_fermi_level_per_eV_per_atom": 0.28, "unenhanced_sommerfeld_coefficient_mJ_per_K2_per_mol_of_atoms": 0.66, "density_g_per_cm3": 6.91, "volume_Å3_per_atom": 25.85, "magnetic_order": "none", "dimensions_of_bonding": 3, "is_polar": false, "nearest_neighbours_Å": {"Ag–In": 2.92, "Sr–Ag": 3.38, "Sr–In": 3.46}, "neighbours": {"Sr1": "12 In (8 at 3.56 and 4 at 3.62 Å), 4 Ag at 4.20 Å and 2 Sr at 4.20 Å", "Sr2": "4 Ag (2 at 3.38 and 2 at 3.62 Å), 12 In (8 at 3.46 to 3.47 and 4 at 3.96 to 4.01 Å) and 1 Sr at 4.20 Å", "Ag1": "4 In at 2.92 Å, 4 Ag at 3.13 Å and 4 Sr at 3.62 Å", "Ag2": "6 In (2 at 2.93 and 4 at 3.01 Å), 2 Ag at 3.13 Å and 2 Sr at 3.38 Å", "In1": "3 Ag (1 at 2.92 and 2 at 3.01 Å), 3 In (2 at 2.95 and 1 at 3.06 Å) and 4 Sr (2 at 3.46, 1 at 3.62 and 1 at 3.96 Å) [1 more In at 3.58 Å]", "In2": "1 Ag at 2.93 Å, 4 In (2 at 2.95, 1 at 2.96 and 1 at 3.06 Å) and 4 Sr (2 at 3.47 and 2 at 3.56 Å)"}, "lowest_mixture_of_other_formulas": [{"formula": "SrAgIn3", "space_group": "I4mm", "share_of_atoms": 0.655, "formation_energy_eV_per_atom": -0.415, "structure_is_by_analogy": true}, {"formula": "SrIn2", "space_group": "P6_3/mmc", "share_of_atoms": 0.25, "formation_energy_eV_per_atom": -0.621, "structure_is_from": "the Materials Project"}, {"formula": "Ag7In", "space_group": "Fm-3m", "share_of_atoms": 0.095, "formation_energy_eV_per_atom": -0.032, "structure_is_from": "Alexandria"}], "energy_above_that_mixture_meV_per_atom": 12}, "notes_on_the_results": {"notes": ["The relaxed crystal is itself among the listed phases, one from Alexandria.", "No moments survive from a start with parallel spins."]}, "run_times": {"relaxation_and_ground_state": ["The learned potential PET-MAD, first guess at the structure, which DFT may not use (14 atoms): 8 s on 4 vCPUs (AMD EPYC).", "r²SCAN single point, 2 runs (14 atoms): 15 s (96 k-points, light settings) and 25 s (45 k-points, spin-polarised) on 4 vCPUs (AMD EPYC).", "r²SCAN single point, 2 runs (14 atoms): 10 s (96 k-points, spin-polarised, light settings) and 13 s (288 k-points) on 16 vCPUs (AMD EPYC).", "r²SCAN relaxation (14 atoms, 135 k-points, 6 steps): 18 s on 16 vCPUs (AMD EPYC).", "r²SCAN single point with band energies (14 atoms, 135 k-points, bands at 118 k-points): 21 s on 16 vCPUs (AMD EPYC).", "Together these used 20 vCPU-minutes."]}}